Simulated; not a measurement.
{"formula": "La2Zr2O7", "space_group": "Cmc2_1", "property": "spin–orbit splittings at the band edges", "method": {"name": "r²SCAN with spin–orbit coupling", "program": "dft", "known_error": "In our tests on 11 semiconductors with no atom heavier than tellurium, r²SCAN's split-off energies were typically 5% under the measured ones (in Carrier and Wei, arXiv:cond-mat/0403409), while its gaps are usually too narrow, and its spin splittings have had only one test against measurement (Sakano et al., arXiv:1205.3005)."}, "notes": ["The bands, and so the gap, were made self-consistent with spin–orbit coupling, with no atom moved.", "Coordinates of k are in the reciprocal axes of the conventional cell.", "The remaining notes are on the crystal's structure and ground state.", "The gap in r²SCAN is typically 20 to 30% too narrow, by our tests."], "values": {"r²SCAN_gap_without_the_coupling_eV": 4.26, "r²SCAN_gap_with_the_coupling_eV": 4.24, "valence_top_at": "near k = (0.06, 0.06, 0)", "conduction_bottom_at": "Γ", "valence_spin_splitting_meV": 4, "conduction_spin_splitting_meV": 0, "conduction_spin_splitting_coefficient_α_eV_Å": 0.07}, "structure": {"cell": {"a": 4.087, "b": 27.558, "c": 5.79}, "sites": [["La", "4a", 0, 0.0566, 0], ["La", "4a", 0, 0.2161, 0.4416], ["Zr", "4a", 0, 0.3423, 0.4534], ["Zr", "4a", 0, 0.4461, 0.9679], ["O", "4a", 0, 0.0415, 0.4389], ["O", "4a", 0, 0.1483, 0.9399], ["O", "4a", 0, 0.2849, 0.6849], ["O", "4a", 0, 0.2898, 0.195], ["O", "4a", 0, 0.3901, 0.7405], ["O", "4a", 0, 0.4114, 0.2746], ["O", "4a", 0, 0.4861, 0.6374]], "relaxed_in": "r²SCAN", "starting_structure": "a guess, made by putting other elements into another crystal's structure, and relaxing or resizing it with learned potentials"}, "ground_state": {"method": "r²SCAN", "program": "dft", "energy_above_hull_meV_per_atom": 70, "magnetic_order": "none"}, "notes_on_the_results": {"notes": ["Without the coupling, neither edge is a threefold level that lies clear of the other bands, so no split-off energy is given.", "Spins at the valence edge: the band's two branches lie 4.5 meV apart. The edge lies 0.086 Å⁻¹ from Γ, where time reversal makes them meet, and 3.8 meV higher than the band there. Near Γ they part by 2αk, with α of 0.14 eV Å along [0 1 0] and next to nothing across it. But the edge lies in a direction in which they part far less, so it has been moved by something else, and no linear coefficient describes it.", "Spins at the conduction edge: the band's two branches lie within 1 meV of each other. Near Γ they part by 2αk, with a linear coefficient α of 0.07 eV Å along [1 0 0] and next to nothing across it. The spins keep mostly to one axis, along [0 1 0]. Their component along it makes up 98% of their squared length, with each direction of k weighted by its splitting squared. By the same measure, Rashba's pattern makes up 63%.", "The remaining notes are on the crystal's structure and ground state.", "The crystal lies 70 meV per atom above another structure of this formula, a measured one (COD 2002248) in space group Fd-3m."]}, "run_times": {"this_property": ["r²SCAN+SOC single point with band energies (22 atoms, 40 k-points, with a search for the band edges over many further k-points): 81 s on 16 vCPUs (AMD EPYC)."]}}